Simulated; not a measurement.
{"formula": "KBe2B3O7", "space_group": "C2/c", "property": "electronic permittivity and Born charges", "method": {"name": "HSE06 perturbation theory, with the ions held, on the structure from r²SCAN", "program": "dft", "known_error": "In our tests of HSE06 on 19 crystals without moments, the electronic permittivity was typically 2% from the measured one, and at worst 35% too low."}, "notes": ["The indices and the reflectance, at normal incidence, hold well below the gap and above the vibrations, and the polarisability is by Clausius and Mossotti's relation. A single permittivity is a mean over directions, and the single index and the reflectance follow from the mean electronic permittivity. The principal indices are listed lowest first, and the birefringence is their spread.", "Tensors have x along a and y in the plane of a and b, and a Born tensor is that of the atom at its site's listed position, with a row for each direction of the field. An element's sites are numbered in the structure's order.", "The structure's stability wasn't tested in HSE06.", "The remaining notes are on the crystal's structure and ground state.", "The gap in r²SCAN is typically 20 to 30% too narrow, by our tests."], "structure": {"cell": {"a": 10.395, "b": 8.984, "c": 6.531, "beta": 114.71}, "sites": [["K", "4e", 0, 0.1777, 0.25], ["Be", "8f", 0.1545, 0.2097, 0.843], ["B", "4e", 0, 0.5502, 0.25], ["B", "8f", 0.2485, 0.0193, 0.1836], ["O", "4e", 0, 0.7024, 0.25], ["O", "8f", 0.1142, 0.4661, 0.2643], ["O", "8f", 0.1502, 0.0705, 0.6969], ["O", "8f", 0.2211, 0.1658, 0.1174]], "relaxed_in": "r²SCAN", "starting_structure": "a measured one from the Crystallography Open Database"}, "values": {"electronic_permittivity": 2.4, "refractive_index": 1.55, "principal_refractive_indices": [1.489, 1.572, 1.588], "birefringence": 0.099, "reflectance_below_the_gap": 0.047, "electronic_polarisability_Å3_per_formula_unit": 10.5, "electronic_permittivity_tensor": [[2.52, 0, 0.03], [0, 2.47, 0], [0.03, 0, 2.22]], "born_charges_e": [{"site": "K", "mean": 1.2, "tensor": [[1.24, 0, -0.05], [0, 1.23, 0], [-0.08, 0, 1.14]]}, {"site": "Be", "mean": 1.88, "tensor": [[1.68, -0.35, 0.1], [-0.12, 2.15, -0.01], [0.15, 0.03, 1.8]]}, {"site": "B1", "mean": 2.13, "tensor": [[2.88, 0, 0.13], [0, 2.47, 0], [0.24, 0, 1.03]]}, {"site": "B2", "mean": 2.12, "tensor": [[2.83, 0.21, 0.18], [0.5, 2.45, -0.51], [0.09, -0.71, 1.09]]}, {"site": "O1", "mean": -1.61, "tensor": [[-1.72, 0, -0.3], [0, -2.16, 0], [-0.34, 0, -0.95]]}, {"site": "O2", "mean": -1.56, "tensor": [[-2.61, 0.19, -0.24], [0.22, -1.24, -0.1], [-0.28, -0.1, -0.82]]}, {"site": "O3", "mean": -1.65, "tensor": [[-1.79, 0.71, 0.09], [0.67, -1.93, -0.29], [0.17, -0.36, -1.23]]}, {"site": "O4", "mean": -1.65, "tensor": [[-1.31, -0.05, -0.02], [-0.23, -2.2, 0.46], [-0.04, 0.46, -1.44]]}]}, "ground_state": {"method": "r²SCAN", "program": "dft", "energy_above_hull_meV_per_atom": 8, "magnetic_order": "none"}, "run_times": {"this_property": ["HSE06 single point (26 atoms, 12 k-points): 12 s on 16 vCPUs (AMD EPYC).", "HSE06 DFPT permittivity and Born charges with their ground state (26 atoms, 12 k-points, further k-points of its own for the field's response): 57 s on 16 vCPUs (AMD EPYC).", "Together these used 18 vCPU-minutes."]}}